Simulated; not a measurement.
{"material": "Pnma PdGe(011) on I4/mmm NbGa₃(001)", "family": "joints between two conductors", "design": {"substrate": "NbGa3", "film": "PdGe", "fit": 1}, "method": "One abrupt interface between two stoichiometric slabs in vacuum, at 0 K, with the film strained to the substrate. Indices are on the axes of each space group's standard setting. Each crystal was relaxed beforehand in r²SCAN+rVV10 in VASP. The learned potential PET-MAD ranked its faces and endings, and with D3 chose the arrangement, and but for magnetic metals and some other magnets set the film's thinning and inner displacements and each slab's far face, which DFT holds as they are. r²SCAN+rVV10 in our DFT code (PAW, 480 eV, dipole correction) relaxed up to 6 Å on each side of the interface, and the same atoms of each slab alone, for up to three pairs of endings. The values are those of the pair with the highest work of separation less the cost of its two cuts, which is the potential's less what the bare slabs gain in DFT.", "check_against_measurements": {"summary": "The works were compared with published values for 30 pairs. The 6 pairs of solid elements, whose values rest on estimated surface energies, were 0.27 J/m² off (root mean square), but the 24 of a metal on a carbide, nitride or boride, mostly measured as liquid drops and then raised by 28% (the median by which the solid metals' calculated surface energies exceed their liquids' measured surface tensions), were 1.3 J/m² too high on average, and their differences hardly beat predicting none (1.15 against 1.26 J/m²). The work functions of 41 faces, nearly all of elements, were 0.31 eV off, and 0.11 eV too low on average. Works between other compounds, and the distance, are unchecked. About a fifth of the library was added after this comparison: most of its magnets, ordered alloys and semimetals, every crystal of over 24 atoms, and those with Pr, Nd or a noble gas.", "properties": {"work of separation": {"bar": "missed, with an error in a change of 1.18 J/m², against a bar of 0.45 and 1.44 for predicting no change", "least_change_taken_as_resolved": "1.45 J/m²"}, "contact potential": {"bar": "missed, with an error in a change of 0.41 eV, against a bar of 0.30 and 0.82 for predicting no change", "least_change_taken_as_resolved": "0.45 eV"}}}, "warnings": ["Nothing tests whether the two crystals would react, or whether this interface could be grown. Other faces, endings or oxygen contents can give very different values."], "substrate": {"formula": "NbGa3", "space_group": "I4/mmm", "lattice_lengths_A": [3.779, 3.779, 8.69], "face": "(001)", "cells_in_the_ending": 1, "outer_planes_before_relaxing": "NbGa, Ga₂ at 2.2 Å", "bare_work_function_eV": 4.39}, "film": {"formula": "PdGe", "space_group": "Pnma", "lattice_lengths_A": [5.766, 3.518, 6.301], "face": "(011)", "cells_in_the_ending": 1, "outer_planes_before_relaxing": "Ge₂, Pd₂ at 0.8 Å, Pd₂ at 1.2 Å, Ge₂ at 2.0 Å", "note": "The lattice lengths are the unstrained crystal's, and the bare levels the strained film's.", "bare_work_function_eV": 4.69}, "fit": "2 cells of PdGe(011) on 6 of NbGa₃(001), with [01-1] along [100], in 85.7 Å² and 136 atoms; the film is strained by +4.7% and −1.7% in the plane and −1.3% along its normal", "values": {"work_of_separation_J_per_m2": 2.17, "shortest_distance_across_A": 2.55, "contact_potential_eV": 0.29}, "standard_errors": {}, "definitions": {"work_of_separation_J_per_m2": "The energy to part the interface into two relaxed slabs, with the film still strained.", "shortest_distance_across_A": "The shortest distance between an atom of the substrate and one of the film.", "contact_potential_eV": "The film's work function less the substrate's, on the bare faces that join."}, "search": ["the learned potential PET-MAD, with D3's dispersion, relaxed 32 placings of 2 pairs of endings, and has a work of separation of 2.61 J/m² for this one", "NbGa₃ ends, before relaxing and in one cell of its face, in NbGa, Ga₂ at 2.2 Å", "PdGe ends, before relaxing and in one cell of its face, in Ge₂, Pd₂ at 0.8 Å, Pd₂ at 1.2 Å, Ge₂ at 2.0 Å"], "other_endings": ["in the same DFT with NbGa₃ ending in Ga₂, NbGa at 2.2 Å, which ranks 0.46 J/m² behind: contact potential +0.09 eV and work of separation 1.79 J/m² (its joined cell's furthest atom, of Ge, moved 0.23 Å)"], "bonding": "shortest distance across 2.55 Å (Ge–Nb, the film's atom first); contacts within 1.17 times their covalent radii and 0.7 Å of both atoms' shortest: Ge–Nb 7.0 per nm² at 2.55–2.79 Å, Ge–Ga 7.0 per nm² at 2.64–2.82 Å, Pd–Ga 9.3 per nm² at 2.65–2.96 Å, Pd–Nb 9.3 per nm² at 3.08–3.31 Å", "structure": {"cell_A": [[7.558, 0.0, 0.0], [0.0, 11.337, 0.0], [0.0, 0.0, 38.4]], "symbols": "Ga Ga Nb Ga Ga Ga Nb Ga Ga Ga Nb Ga Ga Ga Nb Ga Ga Ga Nb Ga Ga Ga Nb Ga Ga Ga Nb Ga Ga Ga Nb Ga Ga Ga Nb Ga Ga Ga Nb Ga Ga Ga Nb Ga Ga Ga Nb Ga Ga Ga Nb Ga Ga Ga Nb Ga Ga Ga Nb Ga Ga Ga Nb Ga Ga Ga Nb Ga Ga Ga Nb Ga Ge Ge Pd Pd Pd Pd Ge Ge Ge Ge Pd Pd Pd Pd Ge Ge Ge Ge Pd Pd Pd Pd Ge Ge Ge Ge Pd Pd Pd Pd Ge Ge Ge Ge Pd Pd Pd Pd Ge Ge Ge Ge Pd Pd Pd Pd Ge Ge Ge Ge Pd Pd Pd Pd Ge Ge Ge Ge Pd Pd Pd Pd Ge Ge", "substrate_atoms": 72, "positions_from_the_learned_potential_A": [[1.89, 3.78, 7.32], [3.78, 1.9, 7.33], [3.78, 3.78, 9.65], [1.9, 1.89, 9.49], [3.78, 1.89, 11.75], [1.89, 3.78, 11.75], [1.89, 1.89, 13.92], [3.78, 3.79, 13.96], [1.9, 3.81, 16.11], [3.78, 1.89, 16.08], [7.55, 0.01, 18.19], [1.88, 1.88, 18.28], [1.89, 7.56, 7.32], [3.78, 5.68, 7.33], [3.78, 7.56, 9.65], [1.9, 5.67, 9.49], [3.78, 5.67, 11.75], [1.89, 7.56, 11.75], [1.89, 5.67, 13.93], [3.78, 7.55, 14.01], [1.9, 7.56, 16.14], [3.79, 5.68, 16.17], [7.56, 3.81, 18.26], [1.92, 5.67, 18.72], [1.89, 0.0, 7.32], [3.78, 9.45, 7.33], [3.78, 11.33, 9.65], [1.9, 9.45, 9.49], [3.78, 9.45, 11.75], [1.89, 0.0, 11.75], [1.89, 9.45, 13.92], [3.78, 11.33, 13.97], [1.89, 11.3, 16.12], [3.78, 9.45, 16.14], [0.01, 7.52, 18.19], [1.86, 9.47, 18.87], [5.66, 3.78, 7.32], [0.0, 1.9, 7.33], [0.0, 3.78, 9.65], [5.67, 1.89, 9.49], [0.0, 1.89, 11.75], [5.67, 3.78, 11.75], [5.67, 1.89, 13.92], [0.0, 3.78, 13.97], [5.67, 3.82, 16.12], [7.55, 1.89, 16.09], [3.78, 11.3, 18.25], [5.66, 1.89, 18.28], [5.66, 7.56, 7.32], [0.0, 5.68, 7.33], [0.0, 7.56, 9.65], [5.67, 5.67, 9.49], [0.0, 5.67, 11.75], [5.67, 7.56, 11.75], [5.67, 5.67, 13.92], [0.0, 7.56, 14.01], [5.68, 7.56, 16.14], [0.0, 5.66, 16.14], [3.77, 3.76, 18.2], [5.64, 5.64, 18.86], [5.66, 0.0, 7.32], [0.0, 9.45, 7.33], [0.0, 11.33, 9.65], [5.67, 9.45, 9.49], [0.0, 9.45, 11.75], [5.67, 0.0, 11.75], [5.67, 9.44, 13.92], [0.0, 11.33, 13.97], [5.67, 11.3, 16.11], [0.01, 9.44, 16.16], [3.79, 7.6, 18.19], [5.7, 9.46, 18.75], [5.92, 5.11, 31.08], [2.14, 4.29, 31.08], [0.61, 6.09, 30.26], [4.39, 8.98, 30.25], [3.66, 6.06, 30.04], [7.44, 3.34, 30.04], [5.89, 7.17, 29.39], [2.11, 7.91, 29.39], [0.07, 5.03, 28.12], [3.85, 4.38, 28.13], [2.27, 6.16, 27.38], [6.05, 8.91, 27.38], [5.42, 6.12, 27.06], [1.64, 3.29, 27.06], [0.07, 7.17, 26.29], [3.85, 7.91, 26.28], [1.87, 5.03, 25.14], [5.64, 4.28, 25.12], [4.11, 6.09, 24.35], [0.34, 8.98, 24.35], [7.24, 6.08, 24.08], [3.39, 3.29, 24.04], [1.89, 7.17, 23.4], [5.67, 7.91, 23.4], [3.67, 4.83, 22.04], [7.42, 4.27, 22.12], [5.8, 6.16, 21.58], [2.02, 8.92, 21.57], [1.17, 6.18, 21.24], [5.49, 3.47, 20.74], [3.5, 6.99, 20.64], [7.27, 8.09, 20.64], [5.92, 10.78, 31.08], [2.14, 9.96, 31.08], [0.61, 0.43, 30.26], [4.39, 3.31, 30.25], [3.66, 0.39, 30.04], [7.44, 9.01, 30.04], [5.89, 1.5, 29.39], [2.11, 2.24, 29.39], [0.07, 10.7, 28.12], [3.85, 10.05, 28.13], [2.27, 0.49, 27.38], [6.05, 3.25, 27.38], [5.42, 0.45, 27.06], [1.64, 8.96, 27.06], [0.07, 1.5, 26.29], [3.85, 2.24, 26.28], [1.86, 10.8, 25.12], [5.65, 10.05, 25.14], [4.06, 0.5, 24.36], [0.29, 3.24, 24.36], [7.16, 0.46, 24.04], [3.46, 9.0, 24.07], [1.82, 1.56, 23.03], [5.59, 2.18, 23.03], [3.65, 10.81, 22.11], [7.45, 10.27, 22.03], [5.71, 0.28, 20.83], [1.93, 3.45, 20.86], [1.72, 0.28, 20.73], [4.95, 8.9, 21.25], [3.73, 1.81, 20.14], [7.51, 1.95, 20.15]], "relaxed_positions_A": [[1.89, 3.78, 7.32], [3.78, 1.9, 7.33], [3.78, 3.78, 9.65], [1.9, 1.89, 9.49], [3.78, 1.89, 11.75], [1.89, 3.78, 11.75], [1.89, 1.89, 13.95], [3.78, 3.78, 13.96], [1.9, 3.81, 16.14], [3.77, 1.89, 16.11], [7.54, -0.0, 18.24], [1.88, 1.89, 18.31], [1.89, 7.56, 7.32], [3.78, 5.68, 7.33], [3.78, 7.56, 9.65], [1.9, 5.67, 9.49], [3.78, 5.67, 11.75], [1.89, 7.56, 11.75], [1.88, 5.67, 13.95], [3.78, 7.55, 14.0], [1.9, 7.56, 16.19], [3.79, 5.67, 16.19], [7.56, 3.84, 18.3], [1.92, 5.67, 18.76], [1.89, 0.0, 7.32], [3.78, 9.45, 7.33], [3.78, 11.33, 9.65], [1.9, 9.45, 9.49], [3.78, 9.45, 11.75], [1.89, 0.0, 11.75], [1.89, 9.44, 13.95], [3.78, 11.34, 13.96], [1.88, 11.3, 16.15], [3.77, 9.46, 16.14], [0.0, 7.51, 18.23], [1.85, 9.45, 18.89], [5.66, 3.78, 7.32], [0.0, 1.9, 7.33], [0.0, 3.78, 9.65], [5.67, 1.89, 9.49], [0.0, 1.89, 11.75], [5.67, 3.78, 11.75], [5.67, 1.89, 13.95], [-0.0, 3.78, 13.96], [5.66, 3.81, 16.15], [7.55, 1.89, 16.11], [3.79, 11.27, 18.3], [5.66, 1.89, 18.31], [5.66, 7.56, 7.32], [0.0, 5.68, 7.33], [0.0, 7.56, 9.65], [5.67, 5.67, 9.49], [0.0, 5.67, 11.75], [5.67, 7.56, 11.75], [5.67, 5.67, 13.95], [-0.0, 7.56, 14.0], [5.67, 7.55, 16.2], [-0.01, 5.66, 16.15], [3.76, 3.78, 18.24], [5.63, 5.66, 18.89], [5.66, 0.0, 7.32], [0.0, 9.45, 7.33], [0.0, 11.33, 9.65], [5.67, 9.45, 9.49], [0.0, 9.45, 11.75], [5.67, 0.0, 11.75], [5.66, 9.44, 13.95], [0.0, 11.33, 13.96], [5.67, 11.3, 16.14], [0.01, 9.44, 16.19], [3.78, 7.6, 18.23], [5.7, 9.45, 18.78], [5.96, 5.12, 31.11], [2.19, 4.29, 31.11], [0.66, 6.1, 30.29], [4.43, 8.98, 30.29], [3.7, 6.07, 30.07], [7.48, 3.35, 30.07], [5.93, 7.17, 29.43], [2.15, 7.92, 29.43], [0.11, 5.04, 28.16], [3.89, 4.38, 28.16], [2.32, 6.17, 27.41], [6.09, 8.92, 27.42], [5.46, 6.13, 27.09], [1.68, 3.3, 27.09], [0.12, 7.18, 26.32], [3.89, 7.92, 26.32], [1.89, 5.01, 25.17], [5.67, 4.33, 25.16], [4.07, 6.1, 24.43], [0.29, 8.99, 24.43], [7.29, 6.07, 24.08], [3.46, 3.28, 24.04], [1.9, 7.23, 23.42], [5.68, 7.86, 23.43], [3.67, 4.87, 22.09], [7.43, 4.26, 22.11], [5.86, 6.16, 21.55], [2.08, 8.93, 21.54], [1.18, 6.18, 21.26], [5.46, 3.48, 20.8], [3.53, 6.96, 20.68], [7.3, 8.13, 20.69], [5.96, 10.79, 31.11], [2.19, 9.96, 31.11], [0.66, 0.43, 30.29], [4.43, 3.31, 30.29], [3.7, 0.4, 30.07], [7.48, 9.02, 30.07], [5.93, 1.5, 29.43], [2.15, 2.25, 29.43], [0.11, 10.7, 28.16], [3.89, 10.05, 28.16], [2.32, 0.5, 27.41], [6.09, 3.25, 27.42], [5.46, 0.46, 27.09], [1.68, 8.96, 27.09], [0.12, 1.51, 26.32], [3.89, 2.25, 26.32], [1.89, 10.76, 25.15], [5.66, 10.08, 25.17], [4.05, 0.52, 24.37], [0.27, 3.23, 24.37], [7.24, 0.48, 24.04], [3.51, 9.02, 24.08], [1.85, 1.59, 23.05], [5.63, 2.16, 23.05], [3.65, 10.83, 22.1], [7.46, 10.23, 22.09], [5.73, 0.31, 20.93], [1.95, 3.44, 20.95], [1.68, 0.28, 20.8], [4.96, 8.9, 21.27], [3.73, 1.79, 20.2], [7.5, 1.98, 20.2]], "largest_force_eV_per_A": 0.027}, "run_times": ["structure search with the learned potential PET-MAD and D3 (136 atoms): 249 s on 16 vCPUs (AMD EPYC).", "r²SCAN+rVV10 relaxation of a slab in our DFT code, 5 runs (64 to 136 atoms): 101 to 645 s each on 16 vCPUs (AMD EPYC, Intel Xeon).", "r²SCAN+rVV10 single point of a slab in our DFT code, 2 runs (136 atoms): 230 to 241 s each on 60 vCPUs (AMD EPYC).", "r²SCAN+rVV10 single point of a slab in our DFT code, 3 runs (64 to 72 atoms): 72 to 124 s each on 16 vCPUs (AMD EPYC, Intel Xeon)."]}